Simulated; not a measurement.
{"formula": "NaSb", "space_group": "P2_1/c", "property": "relaxed structure and ground state", "method": {"name": "revTPSS", "program": "VASP 6.6.1", "in_general": "The crystal is relaxed with density functional theory in VASP, a plane-wave PAW code, using revTPSS, a meta-GGA functional, with spin. DFT starts from a learned potential's guess (PET-MAD or PET-OMat) where that lies near the starting structure, and from the starting structure too where the guess goes far. A few collinear magnetic orders are tried wherever a moment survives, and the relaxation keeps the starting symmetry unless such an order lowers it. All this is at 0 K, for perfectly ordered crystals, without zero-point energy, spin–orbit coupling, a Hubbard U or long-range dispersion forces. VASP gives the energies, forces and stresses, and our own optimiser moves the atoms and the cell, with the stress corrected for the finite cutoff.", "caveats": ["In our tests this functional took one or more elements, which it isn't run on, to energies that seem too low by over 0.1 eV per atom. A compound could do the same."]}, "values": {"volume_Å3_per_atom": 29.85, "density_g_per_cm3": 4.03, "formation_energy_eV_per_atom": -0.377, "band_gap_eV": 0.53, "least_direct_gap_eV": 0.74, "magnetic_order": "none"}, "structure": {"cell": {"a": 6.784, "b": 6.361, "c": 12.466, "beta": 117.38}, "sites": [["Na", "4e", 0.229, 0.0981, 0.3251], ["Na", "4e", 0.2328, 0.663, 0.5401], ["Sb", "4e", 0.2908, 0.161, 0.6039], ["Sb", "4e", 0.308, 0.5964, 0.2964]], "relaxed_in": "revTPSS", "starting_structure": "a measured one from the Crystallography Open Database", "before_relaxation": {"space_group": "P2_1/c", "cell": {"a": 6.8, "b": 6.34, "c": 12.48, "beta": 117.6}, "sites": [["Na", "4e", 0.2108, 0.1108, 0.3251], ["Na", "4e", 0.2179, 0.6725, 0.5409], ["Sb", "4e", 0.2932, 0.1599, 0.6051], ["Sb", "4e", 0.3076, 0.6006, 0.2954]]}}, "measured": ["Measured at an unlisted temperature: a = 6.800 Å, b = 6.340 Å, c = 12.480 Å and β = 117.60° (Wyckoff, Crystal Structures, volume 1, 1963; COD 9008950). The relaxed volume is 0.2% larger. In the measured cell, the relaxed fractional coordinates put every atom within 0.15 Å of its measured place."], "notes_on_the_results": {"notes": ["Relaxed NaSb: space group P2_1/c, 16 atoms in the primitive cell, 29.85 Å³ per atom, 4.03 g/cm³", "Neighbours: Na1 has 6 Sb at 3.24 to 3.38 Å and 3 Na (1 at 3.58, 1 at 3.84 and 1 at 3.93 Å). Na2 has 6 Sb at 3.25 to 3.36 Å and 4 Na at 3.52 to 3.93 Å. Sb1 has 2 Sb at 2.86 and 2.87 Å (106° apart) and 6 Na at 3.25 to 3.38 Å. Sb2 has 2 Sb at 2.86 and 2.87 Å (110° apart) and 6 Na at 3.24 to 3.36 Å.", "DFT ends in this structure both from the starting structure and from a learned potential's guess.", "Formation energy: −0.377 eV per atom, from bcc Na (space group Im-3m) and rhombohedral Sb (space group R-3m).", "Magnetism: no moments survive from a start with parallel spins.", "Band gap (revTPSS): 0.53 eV, indirect, from a point near k = (0.48, 0.39, 0.01) to a point near k = (0.28, 0, −0.06). The least direct gap is 0.74 eV, at a point near k = (0.26, 0.01, 0.04). Here k is in the reciprocal axes of the conventional cell."]}, "run_times": {"this_calculation": ["VASP, revTPSS single point, 2 runs (16 atoms, 12 k-points, spin-polarised, light settings): 18 to 25 min each on 4 vCPUs.", "VASP, revTPSS single point (16 atoms, 48 k-points): 5.5 min on 16 vCPUs (AMD EPYC).", "The learned potential PET-OMat, finite-difference Hessian to precondition DFT's relaxation, 2 runs (16 atoms): 11 s each on 4 vCPUs (AMD EPYC).", "VASP, revTPSS relaxation, 2 runs (16 atoms): 11 min (24 k-points, 4 steps) and 23 min (12 k-points, 7 steps) on 16 vCPUs (AMD EPYC).", "VASP, revTPSS single point with band energies (16 atoms, 48 k-points, bands at 230 k-points): 2.0 h on 16 vCPUs (Intel Xeon).", "Together these used 46 vCPU-hours."]}}